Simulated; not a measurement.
{"property": "adsorption energy beyond DFT", "adsorbate": "CO", "adsorbate_name": "carbon monoxide", "adsorbate_formula": "CO", "surface": "bare NiSi(010), in the setting Pnma, whose b is the shortest axis", "series": ["Adsorption of light diatomic gases on bare NiSi(010), in the setting Pnma, whose b is the shortest axis, changing the molecule", "Adsorption of CO on bare silicides and aluminides, changing the compound"], "definition": "The energy of the slab with one adsorbate, less those of the relaxed clean slab and the free adsorbate, so that a negative one means binding. It has no zero-point, thermal or spin–orbit term.", "slab": "The slab was cut from the bulk crystal, with 5 atomic layers. The lowest 2 are held at the bulk's places. Its cell has 40 Ni and 40 Si, and one adsorbate on one side, which is 0.89 per nm².", "structures": "A value beyond DFT is from single points on r²SCAN+rVV10's lattice and structures, and not at its own minimum. The structure with the adsorbate is the lowest found in which it stays whole, from poses that learned potentials proposed. Its C is bonded to 1 Ni of the surface.", "methods": {"RPA": "Exact exchange and the RPA's correlation on PBEsol's orbitals, with PAW, cutoffs of 570 eV for the orbitals and 200 eV for the response, and the DFT code's own corrections for that cutoff and for the mesh. It takes the whole slab, without spin, in a cell 22 Å high, with a shifted 2×2 mesh, and the free adsorbate in a box. The slab has Fermi–Dirac smearing of 0.1 eV.", "the functionals": "Plane-wave PAW DFT, with a dipole correction and Gaussian smearing of 0.2 eV, extrapolated to none. r²SCAN+rVV10 relaxed the slabs at a cutoff of 570 eV with a shifted 2×2 mesh, and their energies are single points with a shifted 3×3 mesh. rev-vdW-DF2, vdW-DF2 and RPBE each relaxed the lowest structure and its references again, with no search of its own (so a looser form may be lower in it) and with the slab scaled to its own lattice, at 510 eV (570 for vdW-DF2). The free adsorbate is in a box, at Γ with 0.01 eV of smearing. The DFT code's cutoffs are the middle of a smooth edge, and its single points have its search for lower electronic states. The slab's runs have no spin."}, "known_errors": {"beyond DFT": "This sort of face and adsorbate is unchecked against measurements. In tests of convergence alone, a finer mesh or a higher response cutoff moved the RPA by 0.01 eV (1%) on average.", "the functionals": "This sort of face wasn't checked against measurements. On others r²SCAN+rVV10 mostly bound small adsorbates too strongly, with mean errors of 23% for atoms, radicals and CO on bare metals, 31% for other molecules there and 41% on bare conducting compounds. Against the RPA on its own structures, on Cu, Ru, Mo and TiN, r²SCAN+rVV10 bound molecules more strongly by 0.42 eV on average (44%, in 38 cases), and atoms and radicals by 0.45 eV (12%, in 17). rev-vdW-DF2 did so by 21% and 13%. In 70 random cases, two searches that were at least as thorough as this one differed by over 0.05 eV in five (by up to 1.2 eV, or about 50%), and in a sixth only one of them found a minimum with the molecule whole. So a lower structure is missed in a few per cent or more. In 25 cases, 1.3 to 2 times the area moved the energy by 0.02 eV on average (1%), and 0.19 at most. On ten metallic faces two more held layers moved CO's and O's energies by 0.06 eV on average (2%), and by 0.13 at most."}, "notes": ["This five-layer slab takes a (1×2) distortion of up to 0.5 Å, which is calculated and not a measured one, and an adsorbate can change it.", "The energies here count from a higher, metastable form."], "adsorption_energy_eV": {"RPA": -0.85, "r²SCAN+rVV10": -1.46, "rev-vdW-DF2": -1.24, "vdW-DF2": -0.83, "RPBE": -1.01}, "agreement": "All the methods agree on the sign.", "structure": {"about": "In Å, from the slab's nearest atom, with z along the outward normal.", "cell_ang": [[10.179, 0.0, 0.0], [0.0, 11.095, 0.0], [0.0, 0.0, 24.0]], "adsorbate": ["C -0.45 0.39 1.69", "O -0.75 0.63 2.76"], "nearest_atoms_of_the_slab": ["Ni 0.00 0.00 0.00", "Ni -2.51 -0.69 -0.37", "Si 1.69 1.47 -0.32", "Si -0.74 -2.24 -0.33", "Si -1.42 0.90 -1.68", "Si -3.39 1.49 -0.31", "Ni 2.58 -0.66 -0.38", "Ni 0.11 2.59 -1.66", "Si 0.93 -0.90 -1.90", "Si -0.84 4.24 -0.24"]}, "run_times": ["the RPA on PBEsol's orbitals, in the DFT code, 2 runs (80 to 82 atoms): 190 to 191 s each on one H200.", "the RPA on PBEsol's orbitals, for the free adsorbate, in the DFT code (2 atoms): 14 s on one H200."]}